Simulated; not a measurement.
{"material": "monolayer MoS₂ on VS₂", "family": "contacts to monolayer semiconductors", "design": {"channel": "MoS2", "contact": "VS2", "face": null}, "system": "monolayer MoS₂ on VS₂", "channel": "MoS₂", "contact": "VS₂", "contact_structure": "1T", "contact_face": "(0001)", "method": "One unstrained sheet on a slab of the contact, relaxed in r²SCAN+rVV10 by our DFT code, with 0.1 eV of Gaussian smearing, from a structure that the learned potential PET-MAD had chosen and relaxed. The free sheet's HSE06 band edges, with spin–orbit shifts from r²SCAN in VASP, are placed by the electrostatic potential at the sheet's innermost atoms. The values are the cells' weighted mean.", "check_against_measurements": {"summary": "Against published spectra of 18 monolayers on clean conductors (such as those of Bruix et al.), hole barriers were 0.20 eV off (root mean square, and 0.64 at worst), and the change from one channel to another 0.13 eV off, while three monolayer transistors' electron barriers (Xing et al. and Liu et al.) were 0.16 to 0.63 eV under the calculated ones. The change from one contact to another is much less sure: in those spectra it was 0.23 eV off, no better than predicting no change (0.20), and in devices, mostly of thicker flakes that were calculated as one sheet, it was 0.34 eV off against 0.42, a gain that rests on one laboratory's series, with only 5 of 14 large calculated changes measured at half their size or more. One more measured contact gave no result, as its relaxation didn't settle. A later comparison, with one spectrum each of MoSSe, WSSe, PtTe₂, phosphorene, arsenene and PbI₂ (such as that of Sakano et al.), was worse: their hole barriers were 0.38 eV off (0.73 for phosphorene), and a change of channel 0.41 eV, against 0.73 for predicting none. Beyond those, only the dichalcogenides of Mo and W, PtSe₂, InSe and GaSe were compared. The other properties, the metallic compounds and most of the other contacts weren't.", "properties": {"electron barrier": {"bar": "missed, with an error of 0.23 eV in a change of contact in spectra, against 0.20 for predicting no change, though it met the bar in devices and, over all the spectra, for a change of channel", "least_change_taken_as_resolved": "0.45 eV"}, "hole barrier": {"bar": "missed, with an error of 0.23 eV in a change of contact in spectra, against 0.20 for predicting no change, though it met the bar in devices and, over all the spectra, for a change of channel", "least_change_taken_as_resolved": "0.45 eV"}}, "failed": {"a barrier's change between two contacts, against spectra": "an error in a change of 0.23 eV, against a bar of 0.40 and 0.20 for predicting no change, though it beat that against devices"}}, "limits": "This is an ideal, clean and static contact to an undoped sheet, unlike a metal that is evaporated straight onto one. The free sheet's edges are moved rigidly, which leaves out the contact's screening of the gap and the mixing of their states. Barriers read from transistors can be far lower. Only Fe, Co and Ni have spin, and no charge density wave is looked for. The sheet can shift one thin slab's work function by up to about 0.3 eV.", "definitions": "The electron barrier is the sheet's conduction edge less the Fermi level, and the hole barrier the Fermi level less its valence edge. The spacing is between the two facing planes of atoms. The work of separation parts the two without letting either relax.", "free_sheet": {"lattice_A": [3.172, 3.172], "ionisation_energy_eV": 6.305, "electron_affinity_eV": 4.228}, "values": {"electron_barrier_eV": 1.319, "hole_barrier_eV": 0.759, "work_function_of_slab_underside_eV": 5.667, "vacuum_level_change_on_adding_sheet_eV": -0.114, "rigid_work_of_separation_J_per_m2": 0.367, "spacing_between_outer_planes_A": 3.078}, "cells": [{"contact_thickness": "2 layers", "contact_strains": [-0.0035, -0.0035], "area_A2": 8.72, "weight": 1, "values": {"electron_barrier_eV": 1.319, "hole_barrier_eV": 0.759, "work_function_of_slab_underside_eV": 5.667, "vacuum_level_change_on_adding_sheet_eV": -0.114, "rigid_work_of_separation_J_per_m2": 0.367, "spacing_between_outer_planes_A": 3.078}, "largest_force_eV_per_A": 0.006, "structure_from_learned_potential": {"cell_A": [[3.172, 0.0, 0.0], [-1.586, 2.747, 0.0], [0.0, 0.0, 29.168]], "symbols": ["Mo", "S", "S", "S", "V", "S", "S", "V", "S"], "positions_A": [[-0.04, 1.881, 20.611], [-0.04, 3.714, 22.168], [-0.039, 3.714, 19.056], [-0.034, 0.034, 15.929], [1.552, 0.948, 14.473], [-0.032, 1.864, 13.018], [0.0, 0.0, 9.912], [1.586, 0.916, 8.459], [0.0, 1.832, 7.0]]}, "structure_after_dft": {"cell_A": [[3.172, 0.0, 0.0], [-1.586, 2.747, 0.0], [0.0, 0.0, 29.168]], "symbols": ["Mo", "S", "S", "S", "V", "S", "S", "V", "S"], "positions_A": [[-0.034, 1.874, 20.512], [-0.034, 3.706, 22.068], [-0.034, 3.706, 18.958], [-0.02, 0.024, 15.88], [1.567, 0.939, 14.424], [-0.019, 1.855, 12.976], [0.0, 0.0, 10.053], [1.586, 0.916, 8.61], [0.0, 1.832, 7.148]]}}], "run_times": ["starting structure from the learned potential PET-MAD (9 atoms): 16 s on 16 vCPUs (AMD EPYC).", "r²SCAN+rVV10 relaxation in our DFT code (9 atoms): 24 s on 16 vCPUs (AMD EPYC).", "r²SCAN+rVV10 single point in our DFT code (9 atoms): 22 s on 16 vCPUs (AMD EPYC).", "r²SCAN+rVV10 single points on the whole and its two parts in our DFT code (9 atoms): 18 s on 16 vCPUs (AMD EPYC)."]}